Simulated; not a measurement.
{"material": "amorphous Al₅₈Mg₄₂ oxide", "family": "amorphous high-κ oxides", "design": {"base": "Al", "second": "Mg", "second_percent": 42, "third": null, "third_percent": 0, "fourth": null, "fourth_percent": 0, "nitrogen": 0}, "nominal_atomic_percent": {"Al": 25.33, "Mg": 18.34, "O": 56.33}, "method": "One cell of this glass, which learned potentials quenched from the melt and DFT then relaxed. One cell's values scatter about the glass's. Springs kept the hot anions from pairing. So fast a quench leaves more disorder than a real glass has, and the composition may really crystallise or unmix. VASP then calculated the cells in r²SCAN+rVV10 at one k-point, without spin. A cell counts as relaxed if no force is over 0.15 eV/Å. A learned potential proposes how the ions follow a strain or a field, and directions in which it slides are pinned. That can leave one cell's modulus a fifth too high. The moduli are Voigt's averages, an upper bound. Neighbours are counted within 1.32 times the cation's usual distance to its three nearest anions, and their means are over the cations. The mean bond length averages each kind of bond's median. The formation energy is from the elements' crystals and molecules, whose runs had their own cutoff and k-meshes, with no correction. The electrons' responses are plain r²SCAN's. The spectrum is of independent electrons on a finer mesh, with the empty bands raised by HSE06's shift. Tauc's line is fitted where α is 30,000 to 200,000 per cm, and no gap is given where it ends well below the cells' lowest transitions. The index is at 633 nm, from ε∞ in a finite field, with that spectrum's dispersion.", "check_against_measurements": {"summary": "Against measurements on dense films and bulk glasses of oxides and oxynitrides, this method's mean error, and its root-mean-square error in a change, were: density 1% low and 5% (45 cases); Young's modulus 18% low and 21% (29 cases); index 1% high and 3% (34 cases); dielectric constant κ 3% low and 37% (76 cases); Tauc gap 13% low and 23% (31 cases, and 1 with no value). Over amorphous materials of all sorts, they were 1% high and 2% for 50 bond lengths, and 1% high and 13% for 53 coordination numbers. No formation energy or thermal conductivity was compared.", "properties": {"density": {"bar": "met", "least_change_taken_as_resolved": "12%"}, "Young's modulus": {"bar": "missed, with an error in a change of 21% (23% among films), against a bar of 11% and 64% for predicting no change", "least_change_taken_as_resolved": "26%"}, "refractive index": {"bar": "missed, with an error in a change of 4.1% among films, against a bar of 3.5% and 19% for predicting no change", "least_change_taken_as_resolved": "7%"}, "dielectric constant κ": {"bar": "missed, with an error in a change of 37% (45% among films), against a bar of 15% and 90% for predicting no change", "least_change_taken_as_resolved": "57%"}, "Tauc gap": {"bar": "missed, with an error in a change of 23%, against a bar of 9% and 39% for predicting no change", "least_change_taken_as_resolved": "26%"}, "mean bond length": {"bar": "missed, with an error in a change of 2.7% among films, against a bar of 2% and 22% for predicting no change", "least_change_taken_as_resolved": "4%"}, "mean coordination number": {"bar": "missed, with an error in a change of 13% (15% among films), against a bar of 10% and 69% for predicting no change", "least_change_taken_as_resolved": "17%"}}}, "atoms_in_the_cell": {"Al": 26, "Mg": 19, "O": 58}, "density_g_per_cm3": 3.158, "youngs_modulus_gpa": 150.432, "mean_coordination": 4.844, "mean_bond_length_angstrom": 1.922, "formation_energy_ev_per_atom": -3.106, "static_dielectric_constant": 11.517, "refractive_index": 1.688, "tauc_gap_ev": 4.806, "bulk_modulus_gpa": 109.183, "shear_modulus_gpa": 59.208, "electronic_dielectric_constant": 2.801, "hse06_gap_between_levels_at_gamma_ev": 4.808, "failures": [], "structure_from_the_learned_potential": {"cubic_cell_side_angstrom": 10.351, "positions_angstrom": {"Al": [[6.822, 8.144, 3.806], [0.484, 4.3, 9.759], [10.161, 9.776, 6.317], [5.919, 3.605, 2.312], [2.793, 8.642, 7.353], [8.132, 10.191, 8.77], [1.473, 3.053, 6.677], [6.801, 5.165, 7.629], [1.256, 4.556, 2.442], [0.493, 10.018, 8.876], [6.961, 0.824, 3.475], [4.65, 6.866, 9.29], [1.729, 8.066, 2.743], [4.009, 5.877, 3.222], [2.81, 9.86, 0.315], [2.469, 0.438, 5.078], [7.635, 4.092, 10.283], [9.782, 4.65, 4.984], [5.91, 2.377, 8.46], [6.715, 5.372, 4.744], [9.51, 9.619, 3.73], [0.676, 1.186, 1.367], [3.693, 1.083, 2.623], [7.854, 7.98, 6.629], [10.29, 1.855, 4.202], [5.639, 9.085, 1.247]], "Mg": [[5.603, 10.186, 6.332], [4.901, 7.022, 6.427], [1.815, 6.588, 0.281], [3.52, 4.737, 8.016], [5.574, 9.509, 9.023], [0.526, 6.772, 7.368], [3.256, 1.325, 8.209], [2.286, 5.86, 5.268], [8.687, 9.239, 1.086], [3.726, 3.873, 0.407], [8.96, 6.985, 9.531], [8.823, 3.245, 2.232], [7.157, 2.682, 5.464], [3.962, 3.493, 4.741], [5.954, 1.356, 0.799], [4.212, 8.786, 4.075], [9.528, 2.17, 8.795], [6.635, 6.431, 1.535], [9.499, 6.607, 2.64]], "O": [[9.316, 3.515, 0.038], [1.148, 6.327, 2.061], [0.41, 5.837, 5.688], [3.496, 9.593, 5.981], [2.713, 6.901, 6.884], [6.937, 6.416, 6.343], [3.238, 1.774, 4.199], [5.701, 7.623, 0.084], [0.337, 1.09, 9.998], [4.516, 10.047, 0.238], [9.948, 0.036, 2.136], [5.194, 5.772, 8.017], [5.133, 0.827, 7.99], [7.121, 2.112, 2.213], [5.953, 3.76, 4.102], [0.439, 2.469, 2.597], [0.425, 6.026, 9.358], [4.914, 5.173, 1.893], [2.419, 0.912, 1.303], [2.826, 4.114, 6.291], [1.653, 4.074, 0.735], [9.91, 4.697, 3.199], [2.326, 9.962, 8.955], [6.222, 3.078, 10.086], [7.758, 9.496, 3.124], [2.703, 4.626, 3.535], [8.603, 1.512, 4.199], [4.513, 2.533, 1.784], [7.377, 4.558, 1.613], [2.169, 8.414, 0.999], [7.651, 1.539, 8.677], [3.927, 3.019, 8.899], [2.686, 9.809, 3.431], [8.454, 7.27, 1.099], [6.197, 1.066, 5.033], [5.523, 7.919, 2.615], [2.994, 7.243, 3.73], [3.367, 5.805, 9.793], [7.721, 5.348, 9.095], [0.265, 3.096, 5.38], [2.081, 1.404, 6.643], [6.407, 3.499, 7.169], [7.549, 6.562, 3.668], [0.669, 3.418, 8.221], [5.349, 0.134, 2.577], [8.84, 9.011, 5.452], [7.003, 9.972, 0.215], [7.068, 9.232, 7.689], [0.971, 8.859, 7.27], [4.893, 5.863, 4.786], [9.066, 7.345, 7.632], [9.69, 0.44, 7.656], [0.52, 0.258, 4.859], [5.903, 8.511, 5.254], [8.124, 4.386, 5.327], [9.424, 9.168, 9.593], [4.357, 8.26, 8.185], [0.098, 8.178, 3.435]]}}, "structure_relaxed_by_dft": {"cubic_cell_side_angstrom": 10.321, "positions_angstrom": {"Al": [[6.823, 8.125, 3.8], [0.484, 4.283, 9.724], [10.113, 9.738, 6.299], [5.909, 3.596, 2.284], [2.785, 8.614, 7.333], [8.098, 10.172, 8.77], [1.478, 3.037, 6.65], [6.788, 5.143, 7.594], [1.242, 4.498, 2.445], [0.492, 9.991, 8.842], [6.932, 0.828, 3.458], [4.639, 6.84, 9.266], [1.721, 8.032, 2.738], [3.995, 5.848, 3.208], [2.802, 9.82, 0.318], [2.457, 0.424, 5.067], [7.616, 4.067, 10.246], [9.746, 4.64, 4.986], [5.854, 2.384, 8.44], [6.696, 5.355, 4.739], [9.486, 9.608, 3.711], [0.691, 1.215, 1.346], [3.678, 1.079, 2.622], [7.813, 7.97, 6.606], [10.27, 1.857, 4.183], [5.642, 9.057, 1.245]], "Mg": [[5.583, 10.165, 6.326], [4.88, 7.0, 6.415], [1.802, 6.554, 0.291], [3.509, 4.726, 7.989], [5.558, 9.468, 8.999], [0.521, 6.749, 7.344], [3.226, 1.315, 8.209], [2.289, 5.833, 5.25], [8.684, 9.216, 1.093], [3.717, 3.867, 0.403], [8.929, 6.972, 9.499], [8.788, 3.225, 2.23], [7.149, 2.668, 5.457], [3.976, 3.473, 4.728], [5.92, 1.349, 0.786], [4.208, 8.766, 4.058], [9.499, 2.167, 8.75], [6.626, 6.413, 1.528], [9.47, 6.575, 2.632]], "O": [[9.297, 3.492, 0.041], [1.141, 6.281, 2.07], [0.416, 5.83, 5.662], [3.49, 9.551, 5.957], [2.706, 6.872, 6.867], [6.905, 6.41, 6.325], [3.228, 1.764, 4.199], [5.7, 7.604, 0.077], [0.358, 1.099, 9.95], [4.506, 10.011, 0.243], [9.923, 0.085, 2.13], [5.183, 5.749, 7.998], [5.1, 0.819, 7.986], [7.097, 2.095, 2.18], [5.969, 3.75, 4.074], [0.484, 2.492, 2.593], [0.422, 6.011, 9.328], [4.908, 5.163, 1.878], [2.424, 0.911, 1.292], [2.831, 4.095, 6.27], [1.65, 4.052, 0.725], [9.855, 4.67, 3.203], [2.322, 9.905, 8.929], [6.175, 3.086, 10.069], [7.739, 9.483, 3.097], [2.698, 4.597, 3.528], [8.574, 1.551, 4.173], [4.49, 2.529, 1.79], [7.368, 4.547, 1.602], [2.152, 8.378, 0.998], [7.617, 1.556, 8.664], [3.907, 3.009, 8.87], [2.666, 9.775, 3.42], [8.432, 7.254, 1.097], [6.176, 1.067, 5.021], [5.523, 7.897, 2.608], [2.995, 7.221, 3.714], [3.354, 5.783, 9.772], [7.713, 5.323, 9.058], [0.266, 3.089, 5.368], [2.069, 1.382, 6.633], [6.348, 3.486, 7.137], [7.534, 6.536, 3.658], [0.667, 3.415, 8.182], [5.327, 0.133, 2.575], [8.792, 8.994, 5.417], [6.998, 9.946, 0.209], [7.042, 9.219, 7.671], [0.97, 8.835, 7.241], [4.871, 5.83, 4.781], [9.041, 7.351, 7.603], [9.645, 0.437, 7.634], [0.505, 0.254, 4.843], [5.894, 8.493, 5.244], [8.097, 4.383, 5.382], [9.405, 9.147, 9.577], [4.345, 8.231, 8.16], [0.084, 8.168, 3.395]]}}, "run_times": ["melt and quench on the learned potential PET-MAD-S 1.6 (with VASP's single points, to correct its pressure), 6 runs (101 to 103 atoms): 3,414 to 12,159 s each on 4 vCPUs (AMD EPYC, Intel Xeon).", "r²SCAN+rVV10 relaxation in VASP, 6 runs (101 to 103 atoms): 206 to 512 s each on 16 vCPUs (AMD EPYC, Intel Xeon).", "r²SCAN response to a field in VASP, 4 runs (101 to 103 atoms): 455 to 1,025 s each on 16 vCPUs (AMD EPYC, Intel Xeon).", "r²SCAN+rVV10 force constants in VASP, 4 runs (101 to 103 atoms): 420 to 1,118 s each on 16 vCPUs (AMD EPYC, Intel Xeon).", "r²SCAN+rVV10 elastic constants in VASP, 6 runs (101 to 103 atoms): 484 to 948 s each on 16 vCPUs (AMD EPYC, Intel Xeon).", "HSE06 levels in VASP, 4 runs (101 to 103 atoms): 84 to 243 s each on 16 vCPUs (AMD EPYC, Intel Xeon).", "r²SCAN optical spectrum in VASP, 4 runs (101 to 103 atoms): 249 to 427 s each on 16 vCPUs (AMD EPYC, Intel Xeon)."]}